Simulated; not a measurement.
{"formula": "CaFeV(P2O7)2", "space_group": "P1", "property": "magnetic ground state among collinear orders", "method": {"name": "r²SCAN+U (U = 2.5 eV on Fe and 1 eV on V)", "program": "dft", "known_error": "On oxides and halides with a U in our tests, it told rightly whether a magnet has a net moment or is an antiferromagnet in 158 of 184, missed measured ordered moments by 0.3 μB on average, and gave an order to 10 of 11 that really have none. Its competing phases and elements may have used any of our builds. Put on one zero, their energies agreed within 0.13 meV per atom in nine of ten, but about one magnetic run in fifty ended in another state."}, "notes": ["The moments are spins alone, and a site's is that within a sphere whose radius is about 0.4 of its atom's shortest bond.", "In our tests on oxides, the gap in r²SCAN with a U missed measured ones by 0.5 eV on average, and was about as often too wide as too narrow."], "caution": "Some of these results are doubtful; see the notes after them.", "values": {"magnetic_order": "ferromagnetic", "kind_of_order_is_decided_in_this_method": false, "net_moment_μB_per_formula_unit": 5.0, "magnetisation_T": 0.21, "site_moments_μB": {"Fe": 3.4, "V": 0.81}, "list_of_orders": [{"order": "spins opposed in none of the Fe–Fe pairs at 4.91 Å, all of the Fe–V pairs at 5.07 Å, none at 5.32 Å and none at 5.86 Å", "energy_meV_per_magnetic_atom": 0.0}, {"order": "parallel spins", "energy_meV_per_magnetic_atom": 0}, {"order": "spins opposed in none of the Fe–Fe pairs at 4.91 Å, none of the Fe–V pairs at 5.07 Å, all at 5.32 Å and none at 5.86 Å", "energy_meV_per_magnetic_atom": 0.1}, {"order": "Fe opposed to V (spins opposed in none of the Fe–Fe pairs at 4.91 Å, all of the Fe–V pairs at 5.07 Å, all at 5.32 Å and all at 5.86 Å)", "energy_meV_per_magnetic_atom": 1.1}, {"order": "spins opposed in all of the Fe–Fe pairs at 4.91 Å, all of the Fe–V pairs at 5.07 Å, all at 5.32 Å and all at 5.86 Å", "energy_meV_per_magnetic_atom": 1.5}]}, "structure": {"cell": {"a": 4.911, "b": 6.754, "c": 8.569, "alpha": 85.54, "beta": 86.99, "gamma": 76.21}, "sites": [["Ca", "1a", -0.0399, 0.0562, -0.0291], ["Fe", "1a", 0.4627, 0.6809, 0.8569], ["V", "1a", 0.8603, 0.2791, 0.3869], ["P", "1a", 0.0045, 0.5084, 0.0711], ["P", "1a", 0.2699, 0.4824, 0.5637], ["P", "1a", 0.4256, 0.1253, 0.1692], ["P", "1a", 0.9483, 0.8795, 0.6293], ["O", "1a", 0.0304, 0.3758, 0.5488], ["O", "1a", 0.1393, 0.9432, 0.7393], ["O", "1a", 0.1358, 0.7194, 0.5177], ["O", "1a", 0.1155, 0.6949, 0.0194], ["O", "1a", 0.2304, 0.1107, 0.3085], ["O", "1a", 0.2668, 0.3153, 0.0544], ["O", "1a", 0.3739, 0.4584, 0.7266], ["O", "1a", 0.4922, 0.428, 0.4329], ["O", "1a", 0.4795, 0.959, 0.0547], ["O", "1a", 0.7261, 0.7931, 0.7156], ["O", "1a", 0.7082, 0.1641, 0.2074], ["O", "1a", 0.7912, 0.4624, 0.9671], ["O", "1a", 0.8177, 0.0559, 0.5117], ["O", "1a", 0.9171, 0.4993, 0.2456]], "relaxed_in": "r²SCAN+U (U = 2.5 eV on Fe and 1 eV on V)", "starting_structure": "a calculated one from the Alexandria database"}, "ground_state": {"method": "r²SCAN+U", "program": "dft", "energy_above_hull_meV_per_atom": 74}, "notes_on_the_results": {"notes": ["By their coarse meshes of k-points, the list's energies can be several meV off.", "The crystal's relaxation moved far from the starting structure.", "Another structure of this formula, one from the Materials Project in space group P1 too but with its atoms arranged differently, lies 55 meV per atom below the crystal.", "The magnetic order is undecided, since the lowest states are too close to rank with confidence. One of them has opposed spins and no net moment, and the values are for another.", "This is the lowest state found from 19 collinear starts. The list's distances and energies, per Fe or V atom, are from rougher runs with fewer k-points, on the structure relaxed from parallel spins. With the full k-points, and relaxed only where that promised a gain, the best other state lies within 0.1 meV per Fe or V atom of it. The list leaves out further states, from +0.1 up.", "The electrons with a U may settle in several states, and this is the lowest that a search found in this cell."]}}